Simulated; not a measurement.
{"material": "amorphous Zn₆₅Ga₂₀Ge₁₅ oxide", "nominal_atomic_percent": {"Ga": 8.89, "Ge": 6.67, "O": 55.56, "Zn": 28.89}, "how_its_cells_were_made": "The learned potential PET-MAD-S 1.6 cooled 6 melts of about 99 atoms (starting temperature 2800 to 3300 K) at 63 to 72 K/ps, with its pressure corrected to DFT's, to 45% of their starting temperature, and then to 300 K in a few ps. VASP, in r²SCAN+rVV10 without spin, then relaxed each glass's atoms and volume at 0 K. Springs kept the hot anions from pairing. So fast a quench leaves more disorder than a real glass has, and the composition may really crystallise or unmix.", "cells": 6, "density": {"method": "The volume that VASP's r²SCAN+rVV10 gave after the learned potential's quench.", "known_error": "It was 4% from the measured density (root mean square) in 45 oxide glasses and dense films.", "g_per_cm3": 5.3}, "thermal_conductivity": {"method": "Calculated by the harmonic theory of Allen and Feldman, in r²SCAN+rVV10 without spin, by our plane-wave PAW DFT code. That relaxed each cell's atoms again at its volume, to 0.003 eV/Å, and found its force constants by perturbation theory, at 500 eV and Γ. They were interpolated to 4×4×4 wavevectors, with the long-ranged forces of the Born charges. A mode's diffusivity sums its couplings to the others by the heat flux, and we gave that sum's delta function a Gaussian's standard deviation of 0.94 to 1 meV, which is four spacings of the lower half of the modes. The modes have Bose–Einstein statistics, and the structure is frozen at every temperature. Anharmonicity, the long free paths of sound waves, any electrons' heat and a film's interfaces are left out.", "known_error": "It usually reads low, and it failed its check on films. For about 55 bulk oxide glasses at room temperature, it gave a median 0.8 of the measured value, and 0.65 to 1.1 for eight in ten. About a quarter of those were measured as diffusivities, which we multiplied by our own heat capacities. For 19 oxide and nitride films the median was 0.8 too, but that range was 0.5 to 1.6, and it predicted the changes between one laboratory's films no better than assuming none. In–Zn and In–Ga–Zn oxides read 0.45 to 0.75, and no oxide of Hf or Zr could be checked. Other temperatures are nearly unchecked, and the cold values can be much lower still, as Si₃N₄'s was at 100 K.", "numerical_tests": "In tests on three to fourteen oxide cells each, other k-points, a higher cutoff or HSE06 moved the value at 300 K by under 2%. Twice the atoms moved Al₂O₃'s by 2%, and SiO₂'s by −1 ± 8%. VASP's force constants, with our own sum, agreed within 3% in two cells.", "at_300_k_w_per_m_k": 0.762, "its_standard_error_over_the_cells": 0.009, "by_cell_at_300_k_w_per_m_k": {"1": 0.726, "2": 0.761, "3": 0.757, "4": 0.788, "5": 0.776, "6": 0.764}, "thermal_diffusivity_at_300_k_mm2_per_s": 0.29, "by_temperature_w_per_m_k": {"100 K": 0.465, "150 K": 0.592, "200 K": 0.672, "250 K": 0.725, "300 K": 0.762, "400 K": 0.807, "500 K": 0.831, "600 K": 0.846}}, "minimum_thermal_conductivity": {"method": "Cahill and Pohl's formula, for comparison, with the speeds of sound from Voigt's averages of VASP's r²SCAN+rVV10 elastic constants. For those a learned potential proposed how the ions follow a strain.", "known_error": "For about 75 oxides and nitrides, the value at 300 K was a median 1.0 times the measured one, and 0.7 to 1.6 for eight in ten. Such cells' Young's moduli average about a fifth under the measured ones, so the speeds are probably a tenth low.", "longitudinal_and_transverse_speeds_km_per_s": [5.19, 2.53], "at_300_k_w_per_m_k": 0.96, "at_high_temperature_w_per_m_k": 1.1}, "thermodynamics": {"method": "Our harmonic sums over the same r²SCAN+rVV10 modes of our DFT code, at constant volume.", "known_error": "They weren't checked against measurements. They leave out anharmonicity, expansion, the glass transition and the configurational entropy.", "heat_capacity_j_per_g_k": {"100 K": 0.23, "150 K": 0.327, "200 K": 0.4, "250 K": 0.455, "300 K": 0.496, "400 K": 0.548, "500 K": 0.577, "600 K": 0.595}, "vibrational_entropy_at_300_k_j_per_k_and_mole_of_atoms": 21.8, "zero_point_energy_mev_per_atom": 64.7}, "vibrations": {"method": "Our sums over the same harmonic r²SCAN+rVV10 modes and Allen–Feldman diffusivities of our DFT code, with the cells pooled. A participation ratio is 1 where all atoms share a mode's energy equally.", "known_error": "They weren't checked against measurements. In four cells of various glasses, VASP's wavenumbers agreed within about 5 cm⁻¹ (root mean square). So small a cell describes the lowest band poorly, and overstates a localised mode's participation ratio.", "columns": ["per cent of the modes", "their mean diffusivity in mm²/s", "per cent of the conductivity at 300 K", "their mean participation ratio at Γ", "per cent of the infrared intensity at Γ, by the Born charges of every cell"], "by_wavenumber_per_cm": {"0 to 50": [1.6, 0.912, 6.7, 0.22, 0.2], "50 to 100": [9.7, 0.442, 19.0, 0.33, 1.1], "100 to 150": [13.0, 0.395, 22.3, 0.36, 2.2], "150 to 200": [10.0, 0.355, 15.0, 0.4, 3.3], "200 to 250": [8.6, 0.294, 10.3, 0.42, 4.9], "250 to 300": [7.9, 0.225, 6.9, 0.39, 5.5], "300 to 350": [6.3, 0.176, 4.1, 0.33, 6.4], "350 to 400": [4.9, 0.144, 2.4, 0.23, 8.4], "400 to 450": [5.0, 0.17, 2.7, 0.19, 14.0], "450 to 500": [5.4, 0.176, 2.8, 0.19, 11.5], "500 to 550": [5.3, 0.176, 2.5, 0.19, 9.5], "550 to 600": [5.3, 0.159, 2.1, 0.16, 7.7], "600 to 650": [4.0, 0.127, 1.1, 0.12, 6.0], "650 to 700": [3.5, 0.099, 0.7, 0.1, 5.7], "700 to 750": [3.7, 0.129, 0.8, 0.11, 6.2], "750 to 800": [3.4, 0.091, 0.5, 0.08, 4.9], "800 to 850": [1.9, 0.059, 0.2, 0.04, 2.2], "850 to 900": [0.3, 0.015, 0.0, 0.02, 0.5]}}, "dielectric_response": {"method": "Perturbation theory in r²SCAN+rVV10 by our DFT code, on a shifted 2×2×2 mesh, with the ions' part from the harmonic modes at Γ. One soft mode can dominate that part in a cell, so these are medians over every cell.", "known_error": "These weren't themselves checked against measurements. In 356 oxide cells both constants were a median 2% above those of a method in VASP, whose static constant erred by about 25% against measured oxides. That one was 1.6 to 1.8 times too high for five of nine films with much La or Zr, and only 0.4 to 0.6 of the four highest measured constants, those of Nb₂O₅, SrTa₂O₆, LaLuO₃ and a bismuth borate.", "electronic_dielectric_constant": 3.78, "static_dielectric_constant": 11.5, "mean_born_charges_e": {"Ga": 2.87, "Ge": 3.29, "O": -1.96, "Zn": 2.13}}, "run_times": ["r²SCAN+rVV10 relaxation, perturbation theory with a field and Allen–Feldman sums in our DFT code, 6 runs (97 to 101 atoms): 529 to 634 s each on 16 vCPUs (AMD EPYC)."]}